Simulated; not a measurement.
{"formula": "MgHg2Cl6", "space_group": "P-1", "property": "electric field gradients and quadrupole couplings", "method": {"name": "r²SCAN+rVV10", "program": "dft", "known_error": "These runs use's own PAW data, which differ from the ground state's."}, "notes": ["The gradients are for atoms at rest. Vzz is the tensor's principal value of largest size. A coupling is the size of eQVzz/h, for the isotope's tabulated quadrupole moment Q (Stone, IAEA, INDC(NDS)-0833, 2021). A site's number counts its element's sites in the structure's order.", "Spin–orbit coupling is left out, which can move the gradients at and beside Hg. In our tests it moved some heavy elements' by next to nothing, and Bi's in Bi₂Se₃ by over half.", "We haven't compared a gradient at Hg with measurement, so the known error doesn't cover it.", "The remaining notes are on the crystal's structure and ground state.", "The gap of a halide in r²SCAN+rVV10 is typically 25 to 35% too narrow, by our tests."], "caution": "Some of these results are doubtful; see the notes after them.", "values": {"sites": {"Mg": {"Vzz_1e21_V_per_m2": 0.9, "asymmetry": 0.91, "isotope": "25Mg", "quadrupole_coupling_size_MHz": 4.32, "highest_NQR_line_MHz": 1.16}, "Hg": {"Vzz_1e21_V_per_m2": -37.5, "asymmetry": 0.11, "Vzz_axis": "towards a neighbouring Cl", "isotope": "201Hg", "quadrupole_coupling_size_MHz": 351, "highest_NQR_line_MHz": 176}, "Cl1": {"Vzz_1e21_V_per_m2": 16.2, "asymmetry": 0.65, "isotope": "35Cl", "quadrupole_coupling_size_MHz": 31.9, "highest_NQR_line_MHz": 17.0}, "Cl2": {"Vzz_1e21_V_per_m2": 15.8, "asymmetry": 0.21, "isotope": "35Cl", "quadrupole_coupling_size_MHz": 31.3, "highest_NQR_line_MHz": 15.8}, "Cl3": {"Vzz_1e21_V_per_m2": -7.85, "asymmetry": 0.12, "isotope": "35Cl", "quadrupole_coupling_size_MHz": 15.5, "highest_NQR_line_MHz": 7.77}}}, "structure": {"cell": {"a": 3.794, "b": 6.454, "c": 9.373, "alpha": 78.9, "beta": 84, "gamma": 86.33}, "sites": [["Mg", "1a", 0, 0, 0], ["Hg", "2i", 0.3537, 0.4263, 0.3198], ["Cl", "2i", 0.0399, 0.3744, 0.8488], ["Cl", "2i", 0.2539, 0.7555, 0.5075], ["Cl", "2i", 0.4467, 0.1001, 0.1491]], "relaxed_in": "r²SCAN+rVV10", "starting_structure": "a calculated one from the Alexandria database"}, "ground_state": {"method": "r²SCAN+rVV10", "program": "dft", "energy_above_hull_meV_per_atom": 35, "magnetic_order": "none"}, "notes_on_the_results": {"notes": ["Where the asymmetry is near 1, Vzz's sign and axis say little."]}, "run_times": {"this_property": ["r²SCAN+rVV10 single point with electric field gradients (9 atoms, 180 k-points): 19 s on 4 vCPUs (Intel Xeon)."]}}